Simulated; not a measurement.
{"fragment": "CCHCHCHCCHCHC", "formula": "C8H5", "covered_by": "O*, 6 in the cell, or 6.0 a nm²", "face": "Rh(111)", "about": "Part of a network of reactions for the thermal atomic layer deposition of Rh on itself. The slab was cut from the crystal at rev-vdW-DF2's lattice (a = 3.811 Å), and is 6.6 Å thick, with its lowest 50% of atoms held. In rev-vdW-DF2's tests of this slab with Cl, CO and an adatom, a finer k-mesh than the energies' moved an energy of adsorption by up to 0.01 eV (0.6%), a wider cell (where the site was the same) by 0.04 eV (2.1%), and more held layers by 0.06 eV (3.0%), where the percentages are of those energies' mean size. The clean slab has no moment in rev-vdW-DF2, but r²SCAN+rVV10 has a magnetic state that is 3 meV an atom lower, which isn't used.", "method": "Plane-wave PAW DFT in our DFT code. rev-vdW-DF2 made the structures and vibrations, from starts that learned potentials proposed, and r²SCAN+rVV10, optB88-vdW and RPBE are single points on those structures. optB88-vdW is close kin to rev-vdW-DF2, so their agreement shows little. RPBE has no dispersion, so it binds large fragments too weakly, to the slab and to each other. A star marks what is adsorbed. Energies are electronic, with no zero-point energy unless they say so. PET-MAD ran with D3 dispersion. The slab is Rh64, with its lowest 32 atoms held, in a cell of 1.01 nm² by 22.5 Å, with a dipole correction. Its k-mesh is 2×2 shifted for structures and 3×3 shifted for energies, which are extrapolated from a Gaussian smearing of 0.2 eV. Each energy had a search for lower electronic states. rev-vdW-DF2's also tested for a magnet, and the other methods have spin only where it found one. In a bond or a structure the slab's atoms are marked (s) and the layer's (l), and z is from the slab's highest atom under the layer alone. Atoms count as bonded within 1.22 times the sum of their covalent radii plus 0.1 Å, and hollows of different stacking aren't told apart. Wavenumbers are with the slab held still, so by the reduced mass the stretch of a bond to one of its atoms is too low, by up to about half where that atom is much the lighter. The layer is held still too, so the stretch of a heavy atom's bond to one of its light atoms can be several times too low. The layer's copies are spectators, and whatever the equation names is added to them. Every structure has that same count, which stay whole on the slab but are arranged anew, and its energy is taken against the layer alone, as its own search arranged it, which needn't be the lowest way. What is added can squeeze the spectators into the rest of a small cell, which can cost more than on a wide face at this coverage. Only a metal atom that is added, bare or in a complex, may bond to spectators, and not if one of its ligands is their like. Any other bond to one counts as another species, and so as another step. Whether such a layer would form, or last at a process's temperature, isn't tested here.", "the_layer_alone_in_rev-vdW-DF2": {"copies_by_their_bonds": {"O to 3 Rh": 6}}, "known_errors": ["Against 9 binding energies of H, O and small molecules on Ru, Rh and Ir, derived from measurements, the mean absolute error was 0.33 eV (29% of the mean size) in rev-vdW-DF2, 0.49 (43%) in r²SCAN+rVV10, 0.33 (29%) in optB88-vdW and 0.29 (25%) in RPBE. In rev-vdW-DF2, all of them were too strong. RPBE's error is mostly that of NH₃ and two alkanes, which it binds too weakly or not at all. In rev-vdW-DF2, 7 differences between them of over 0.2 eV (0.61 on average) were 25% off, and 100% had the right sign. So rev-vdW-DF2 missed our pass mark (0.2 eV and 25%, with differences under 50% off and 85% right in sign). Trends between faces are barely tested. No measured case had a halogen, a precursor or a large ligand, or was on Mo or a compound.", "That check is of clean faces. Among spectators only two values were checked, water's binding among O on Ru and CO's barrier to burning among O on Rh (with 0.44 of a layer, against the measured 0.5), and the mean absolute error was 0.18 eV (20% of the mean size) in rev-vdW-DF2, 0.33 (37%) in r²SCAN+rVV10, 0.18 (21%) in optB88-vdW and 0.27 (30%) in RPBE. These are too few for a pass.", "A lower arrangement may exist. A fragment that is no step's reactant has seldom had such a start.", "Of 161 random states and tops on covered faces, a search twice as long from another seed found one lower by over 0.1 eV for 29 (18%), by 1.12 eV at most, and only a higher one for 25. It found one for 1 of the 2 that had none.", "In 14 random cases with no spin in the narrower cells, VASP's r²SCAN+rVV10 gave the saddles' heights over their two ends within 0.008 eV of this program's on average (1.0% of their mean size), and 0.04 eV at worst."], "search": "The learned potential PET-MAD relaxed 72 starts, and then 32 changes to the lowest. Some were set aside, as it bonded to a spectator (8 starts); it broke up (7 starts); a spectator rose out of contact with the slab (6 starts). Another learned potential relaxed the lowest again. DFT relaxed 6 of the proposed structures. The given state is from one that was taken from the path of a step.", "reaction": "8 CH4(g) → CCHCHCHCCHCHC* + 13.5 H2(g)", "its_energy_eV": {"covered": {"rev-vdW-DF2": 9.1, "r²SCAN+rVV10": 9.91, "optB88-vdW": 9.26, "RPBE": 12.19, "range": "3.09 eV, 31% of their mean size (0.81 eV without RPBE)", "signs": "agree"}, "clean": {"rev-vdW-DF2": 7.41, "r²SCAN+rVV10": 8.14, "optB88-vdW": 7.66, "RPBE": 10.43}}, "rise_from_the_clean_face_eV": {"rev-vdW-DF2": 1.7, "r²SCAN+rVV10": 1.77, "optB88-vdW": 1.6, "RPBE": 1.76, "range": "0.17 eV, 10% of their mean size (0.17 eV without RPBE)", "signs": "agree"}, "in_rev-vdW-DF2": {"bonded": "C to 3 Rh (×2); C to 2 Rh; C to 1 Rh (×2)", "bonded_on_the_clean_face": "C to 3 Rh (×2); C to 1 Rh (×5); C to 2 Rh", "bonds_to_the_slab_Å": {"C1–Rh(s)": [1.93, 2.0, 2.02], "C6–Rh(s)": [2.1, 2.14], "C7–Rh(s)": [2.16], "C11–Rh(s)": [2.21], "C13–Rh(s)": [1.94, 1.96, 2.04]}, "own_bonds_Å": {"C1–C2": 1.43, "C2–C4": 1.36, "C4–C6": 1.46, "C6–C7": 1.47, "C7–C9": 1.42, "C9–C11": 1.43, "C11–C13": 1.42}, "bader_charge_e": -0.48, "bader_charges_e": {"C1": -0.28, "C2": 0.02, "C4": 0.01, "C6": -0.16, "C7": -0.08, "C9": -0.03, "C11": -0.06, "C13": -0.3}, "work_function_eV": {"the_layer_alone": 6.18, "with_it": 4.86}, "wavenumbers_cm-1": "137 149 188 230 277 308 371 394 435 437 472 522 530 551 624 716 739 781 802 834 895 926 945 999 1090 1105 1142 1169 1172 1323 1344 1368 1402 1468 3005 3054 3054 3070 3098", "to_the_nearest_spectators_Å": ["H8–O(l) 2.50", "H12–O(l) 2.63", "C2–O(l) 3.01"], "structure_Å": "C1 0.00 0.00 1.13; C2 -0.42 0.06 2.50; H3 -0.24 -0.75 3.21; C4 -1.16 1.18 2.74; H5 -1.61 1.41 3.71; C6 -1.31 2.11 1.63; C7 -1.39 3.55 1.95; H8 -0.51 4.01 2.41; C9 -2.63 4.20 2.21; H10 -2.59 5.19 2.69; C11 -3.92 3.62 2.01; H12 -4.78 4.03 2.54; C13 -4.05 2.48 1.15; Rh(s) 1.32 -0.74 -0.06; Rh(s) -0.06 1.65 0.00; Rh(s) -1.40 -0.71 -0.14; Rh(s) -2.66 1.68 0.03; Rh(s) -1.37 4.03 -0.15; Rh(s) -4.05 4.04 -0.16; Rh(s) -5.36 1.64 0.00; O(l) 1.10 5.50 1.22; O(l) -6.53 5.52 1.24; O(l) -2.80 -1.28 1.23"}, "run_times": ["a search for a fragment's layers with the learned potential PET-MAD (84 atoms): 712 s on 16 vCPUs (AMD EPYC).", "anneals by molecular dynamics, and relaxations with a learned potential, and not DFT (70 atoms): 103 s on one shared H100.", "relaxations with a learned potential, and not DFT, 2 runs (70 to 83 atoms): 1 to 2 s each on one shared H100.", "rev-vdW-DF2 relaxation of a slab in our DFT code, 11 runs (70 to 83 atoms): 25 to 216 s each on 16 vCPUs (AMD EPYC, Intel Xeon).", "rev-vdW-DF2 single point on a slab in our DFT code, with a search for lower electronic states, 3 runs (70 to 83 atoms): 15 to 929 s each on 16 vCPUs (AMD EPYC, Intel Xeon).", "a search for a fragment's poses with the learned potential PET-MAD (77 atoms): 469 s on 16 vCPUs (AMD EPYC).", "a search for a fragment's poses among spectators with the learned potential PET-MAD (83 atoms): 325 s on 16 vCPUs (AMD EPYC).", "r²SCAN+rVV10 single point on a slab in our DFT code, with a search for lower electronic states, 2 runs (70 to 83 atoms): 150 to 323 s each on 16 vCPUs (AMD EPYC, Intel Xeon).", "optB88-vdW single point on a slab in our DFT code, with a search for lower electronic states, 2 runs (70 to 83 atoms): 50 to 65 s each on 16 vCPUs (AMD EPYC, Intel Xeon).", "RPBE single point on a slab in our DFT code, with a search for lower electronic states, 2 runs (70 to 83 atoms): 28 to 115 s each on 16 vCPUs (AMD EPYC, Intel Xeon).", "rev-vdW-DF2 force constants of an adsorbate by finite differences in our DFT code, 3 runs (83 atoms): 311 to 1,154 s each on 16 vCPUs (AMD EPYC, Intel Xeon)."]}